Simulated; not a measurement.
{"film": "amorphous In–Ta oxide (In:Ta = 5:1)", "defect": "one added H", "series": "Added H atoms in amorphous In–Ta oxide (In:Ta = 5:1), from site to site", "method": "Plane-wave PAW DFT in our DFT code, at the one k-point (¼, ¼, ¼) and at the film's own fixed lattice. r²SCAN found the structures, with the middle of a smooth cutoff at 330 eV in the searches and then at 540 eV. HSE06, DD-PBE0 and HISS are single points at those structures, at 510 eV. DD-PBE0 has 1/ε∞ = 0.243 of exact exchange, by the film's calculated ε∞, and HISS is a double range-separated hybrid. An even number of electrons was relaxed without spin, and then tested for a lower magnetic state in r²SCAN, but in the hybrids' single points only at saddles with a narrow gap, and where Ta has about a fifth or more of r²SCAN's highest filled level. \"HSE06, relaxed\" is no single point, but has each structure converged again in HSE06. At each charge DFT relaxed starting structures about the site, and for a full shell that stayed there a learned potential proposed more. The lowest form at the site was taken, which needn't be the lowest in the cell. Where hops were searched, it then settled, step by step, into any lower minimum that it reaches with its electrons kept, either over less than 0.2 eV or, if that minimum is no hop away, by a way no higher than its lowest hop. Values are for the settled form unless they say otherwise. No search was made for single electrons on one or two Ta ions, which r²SCAN may not hold. H was searched throughout one sphere, of radius 3.5 Å about an O, so its forms lie at different places. At +1 it's a hydroxyl. At −1 it was searched as H⁻ on metal, and separately as a hydroxyl beside two electrons that metals trap within 4.2 Å of the H, and a level takes the lower of those in each method unless it says otherwise. That second search mostly began by drawing two metals together as the O between them made way, or by making room for a lone pair on any Sn, Sb or Ge. It had no learned potential, hops or settling, so how fast its form arises is unknown, and charge 0 wasn't started from it. A hop moves an O or H by over 1.5 Å to another site, or changes what an H is bonded to. It keeps any trapped electrons at every minimum and saddle on its way, and in r²SCAN has a barrier back of at least 0.15 eV. Its barrier is r²SCAN's highest saddle over the start, with no zero-point energy or correction for images. Where it has several, those within 0.1 eV of that one were tested too, and some lower ones, as where its prefactor is large. Its rate adds the waiting time over any of them that lengthens the wait by a quarter or more in some method. An untested one may still be the slowest. A rate is along that one way, and counts no time in any minimum but the start. A hop's end may fall further. A single hop may be undone, so these aren't the activation energies of diffusion. Climbing-image nudged elastic bands (NEBs) ran towards the likeliest neighbouring minima. A saddle was sought at each hump, and any that converged was relaxed down both sides, until saddles, or NEBs with no hump, joined the two ends, or a few rounds had run. The lowest hops found are given, with each sort of end in turn. Rates are from harmonic transition-state theory with quantum modes and no thermal expansion, times Skodje and Truhlar's tunnelling factor for a parabolic barrier. A prefactor is one saddle's rate divided by exp(−barrier/kT), so it includes the zero-point energy, which the barrier leaves out. Every method's rate has r²SCAN's prefactor, in which any other mode within 15 cm⁻¹ of zero counts as 15. The modes are the whole cell's, at the lower cutoff. Structures and charges are r²SCAN's. A metal counts as bonded to O and to H within 2.65 and 2.45 Å for In and 2.6 and 2.3 Å for Ta. A bond to O is broken or made if it passes that by 0.15 Å on both sides. Coordinates are in Å from the O, the vacant site, the H or the middle of two H.", "film's_making": "The film is modelled by 6 cubic and periodic cells of 160 atoms, with no surface and no hydrogen of their own. They're fully oxidised (In at +3, Ta at +5), so no cation dopes them, and they have no carriers. A learned potential cooled each from a melt, at 30 K/ps from 1,900 to 700 K, at no pressure. Its cations began mixed at random, and cells so small can't show whether they would separate. r²SCAN relaxed the cells to zero pressure, though a cube keeps a shear stress, mostly of 1 to 2 GPa, and aged them: it put a vacancy (neutral, and +2) or a proton at each O, or a hydride beside each metal atom, relaxed, undid that and relaxed again, and kept forms that were over 0.04 eV lower with no O–O or metal–metal bond. A wider search can still find lower ones. A sputtered or ALD film isn't made so, and its structure may differ.", "known_errors": "A random sample of defects was repeated, across some tens of amorphous oxides of In or Sn with various other cations. At the same structures, 55 r²SCAN barriers differed in VASP by 0.04 eV (root mean square; 5% of their mean). Against the RPA at the same structures, 227 barriers differed by 14% of their mean in r²SCAN, 8% in HSE06, 7% in DD-PBE0 and 18% in HISS (root mean squares). On average r²SCAN's were 7% lower, and HISS's 7% higher. The following tests are of the same methods in amorphous In–Ga–Zn oxides, and not in this film. At 34 sites r²SCAN's search was repeated with twice the effort and another seed. Of their 50 lowest barriers, 37 stayed within 0.05 eV. The rest moved by a median of 24%, and three several-fold, mostly as the defect began in another form. At the full cutoff and with opposite finite differences, 12 hops' r²SCAN prefactors moved by 0.08 of a decade (root mean square; 20%), but the harmonic approximation itself wasn't tested. Converged again in cells eight times as large, in r²SCAN at the lower cutoff, 61 barriers moved by 0.10 eV (root mean square; 12% of their mean), and most where the defect rearranges the film widely. Nine more had saddles whose filled level lay over r²SCAN's conduction edge or within 0.3 eV of it, and at least four of those ionised. Even with their electrons kept at the defect, the nine fell by 25% on average (17% in HSE06 at those structures), and two by over 75%. ", "lab_check": "Nothing that this method gives for defects in this film has been checked against measurements. Against six measured amorphous oxides with Sn or Mg, HSE06's gaps were on average 31% too narrow, and HISS's and DD-PBE0's 12 and 15% off (root mean squares). What follows is of the same method in oxides of In, Ga and Zn alone. We found no measurement of single hops in a film, or of H⁻'s, so only H⁺'s long-range diffusion was tested. For H⁺ in crystalline In₂O₃, HSE06's diffusivity at 450 °C was 6 times the measured one, within our bar of 30 times, but its activation energy was 44% (0.21 eV) too high, which misses our bar of 25%. In amorphous InGaZnO₄, HSE06's diffusivity (a geometric mean of eight cells) was off from four measured ones by a factor of 12 (from the logarithms' root mean square), within the bar of 30, being about 12 times too low at 100 °C and 19 times too high at 400. Its activation energy was 54% (0.44 eV) over the slope through those four, which misses the bar of 25%, and the other methods' were 46 to 68% over. The search was widened after the first comparison, in which HSE06 had a factor of 14 and 61%. The four are from one study, by way of a later paper's figure, of films rich in H whose ratio we took to be 1:1:1, and don't lie on one line: deuterium's slope up to 200 °C is 0.89 eV, and H's from 300 °C is 1.29. In crystalline ZnO, where we set no bar as measured slopes disagree, HSE06's diffusivity at 300 °C was about 85 times two measured ones, which traps may lower. Models of films' anneals and transistors' drift that were built on like calculations have missed their tests against measurements.", "cell": {"atoms": "In50 Ta10 O100", "side_Å": 12.75, "film's_density_g/cm³": 7.25}, "site": "cell 3, site 96, an O that was chosen at random, apart from its cell's others", "charges": [{"charge": "+1", "start": {"hydrogen_is": "a hydroxyl", "hydrogen": [{"nearest_O_Å": 0.975, "next_O_Å": 2.0, "between_those_O_Å": 2.97, "nearest_O's_metals": "Ta at 2.08 Å (6 O), In at 2.20 Å (6 O)", "Bader_charge_e": 0.61}]}, "search": "17 relaxations at neighbouring places, 43 NEBs and 51 saddles", "hops": [{"hop": "the proton moves to another O", "saddles_on_the_way": 3, "at_the_highest": "H turns on its O", "H_moves_Å": [3.13], "film's_change": {"furthest_move": "In by 1.05 Å", "move_over_0.5_Å": "1 In", "bonds_broken": "3 In–O", "bonds_made": "4 In–O"}, "saddle": {"its_unstable_mode_moves_most": "H", "hydrogen": [{"nearest_O_Å": 0.963, "next_O_Å": 2.68, "between_those_O_Å": 2.69, "nearest_O's_metals": "Ta at 2.08 Å (6 O), In at 2.15 Å (6 O)", "Bader_charge_e": 0.56}], "atoms_within_3.5_Å_of_the_moving_H_xyz": "H 0.00 0.00 0.00; O 0.09 0.95 -0.13; Ta 1.87 1.22 -1.18; In -1.69 -1.91 0.13; In -1.87 1.83 -0.27; O 2.62 0.25 0.52; O -0.02 -2.47 -1.05; O 1.72 -0.51 -2.00; O -2.69 -0.13 -0.15; O -1.14 -0.44 -2.65; O -1.25 -0.76 2.70; O 0.77 0.97 2.93; In 2.09 -2.43 -1.21; O -2.02 1.84 2.09; O 0.95 2.00 -2.65", "imaginary_wavenumber_cm⁻¹": 374}, "end": {"hydrogen_is": "a hydroxyl", "hydrogen": [{"nearest_O_Å": 0.979, "next_O_Å": 1.91, "between_those_O_Å": 2.81, "nearest_O's_metals": "Ta at 2.02 Å (6 O), In at 2.14 Å (6 O)", "Bader_charge_e": 0.62}]}, "end_over_the_start_eV": {"r²SCAN": 0.19, "HSE06": 0.2, "DD-PBE0": 0.2, "HISS": 0.26, "HSE06, relaxed": 0.22}, "barrier_eV": {"r²SCAN": 0.45, "HSE06": 0.49, "DD-PBE0": 0.49, "HISS": 0.58, "HSE06, relaxed": 0.51}, "barrier's_range_across_methods": {"eV": 0.12, "percent_of_their_mean": 25}, "repeats": [{"method": "Exact exchange with RPA correlation in our DFT code, on r²SCAN's orbitals, with a screening cutoff of 200 eV and at the same k-point and structures. The program warns of so coarse a mesh, but in one InGaZnO₄ cell a 2×2×2 one moved a level and two barriers by under 0.01 eV (about 1% of a barrier).", "barrier_eV": 0.48}], "zero-point_change_eV": -0.03, "other_saddles_that_slow_it": [{"over_r²SCAN's_highest_eV": {"r²SCAN": -0.04, "HSE06": -0.03, "DD-PBE0": -0.03, "HISS": 0.0}, "imaginary_wavenumber_cm⁻¹": 870, "zero-point_change_eV": -0.13, "prefactor_THz": {"100 °C": 170.0, "250 °C": 52.0, "400 °C": 28.0}}], "rates": {"100 °C": {"prefactor_THz": 11.0, "log10_of_the_rate_per_second": {"r²SCAN": 6.9, "HSE06": 6.4, "DD-PBE0": 6.5, "HISS": 5.2, "HSE06, relaxed": 6.2}, "range_in_decades": 1.7, "H's_rate_over_D's": 1.5}, "250 °C": {"prefactor_THz": 9.9, "log10_of_the_rate_per_second": {"r²SCAN": 8.6, "HSE06": 8.3, "DD-PBE0": 8.3, "HISS": 7.3, "HSE06, relaxed": 8.1}, "range_in_decades": 1.2, "H's_rate_over_D's": 1.5}, "400 °C": {"prefactor_THz": 9.6, "log10_of_the_rate_per_second": {"r²SCAN": 9.5, "HSE06": 9.2, "DD-PBE0": 9.3, "HISS": 8.5, "HSE06, relaxed": 9.1}, "range_in_decades": 1.0, "H's_rate_over_D's": 1.5}}, "notes": ["Its rates, and H's over D's (in r²SCAN), count the other saddle given too, while the barrier and the prefactor beside them are those of r²SCAN's highest alone. A height over it is from single points at both saddles, as the search left them, with spin tested only at a narrow gap. Relaxed HSE06 takes HSE06's."]}, {"hop": "the proton moves to another O", "saddles_on_the_way": 2, "at_the_highest": "H turns on its O", "H_moves_Å": [3.42], "film's_change": {"furthest_move": "O by 0.40 Å", "bonds_broken": "1 In–O", "bonds_made": "1 In–O"}, "saddle": {"its_unstable_mode_moves_most": "H", "hydrogen": [{"nearest_O_Å": 0.975, "next_O_Å": 2.03, "between_those_O_Å": 2.59, "nearest_O's_metals": "Ta at 2.15 Å (6 O), In at 2.26 Å (6 O), In at 2.49 Å (6 O)", "Bader_charge_e": 0.59}], "atoms_within_3.5_Å_of_the_moving_H_xyz": "H 0.00 0.00 0.00; O -0.34 0.78 0.47; O 0.31 -1.63 1.16; In -0.43 0.92 -2.01; O 1.48 0.02 -1.76; Ta 0.54 -0.03 2.26; O -1.22 -1.04 -1.72; O 2.34 0.03 1.53; In 0.30 2.92 0.80; In -0.04 -2.73 -1.61; O -1.53 -0.35 2.90; O 0.29 2.99 -1.38; O 0.56 1.83 2.75; In -2.37 -1.91 1.56", "imaginary_wavenumber_cm⁻¹": 336}, "end": {"hydrogen_is": "a hydroxyl", "hydrogen": [{"nearest_O_Å": 0.972, "next_O_Å": 2.23, "between_those_O_Å": 3.17, "nearest_O's_metals": "Ta at 2.17 Å (6 O), In at 2.28 Å (6 O), In at 2.34 Å (6 O)", "Bader_charge_e": 0.58}]}, "end_over_the_start_eV": {"r²SCAN": 0.72, "HSE06": 0.78, "DD-PBE0": 0.77, "HISS": 0.87, "HSE06, relaxed": 0.74}, "barrier_eV": {"r²SCAN": 0.98, "HSE06": 1.07, "DD-PBE0": 1.06, "HISS": 1.21, "HSE06, relaxed": 1.09}, "barrier's_range_across_methods": {"eV": 0.23, "percent_of_their_mean": 21}, "zero-point_change_eV": -0.05, "rates": {"100 °C": {"prefactor_THz": 37.0, "log10_of_the_rate_per_second": {"r²SCAN": 0.3, "HSE06": -0.9, "DD-PBE0": -0.8, "HISS": -2.8, "HSE06, relaxed": -1.1}, "range_in_decades": 3.1, "H's_rate_over_D's": 1.4}, "250 °C": {"prefactor_THz": 32.0, "log10_of_the_rate_per_second": {"r²SCAN": 4.0, "HSE06": 3.2, "DD-PBE0": 3.2, "HISS": 1.8, "HSE06, relaxed": 3.0}, "range_in_decades": 2.2, "H's_rate_over_D's": 1.3}, "400 °C": {"prefactor_THz": 30.0, "log10_of_the_rate_per_second": {"r²SCAN": 6.1, "HSE06": 5.4, "DD-PBE0": 5.5, "HISS": 4.4, "HSE06, relaxed": 5.3}, "range_in_decades": 1.7, "H's_rate_over_D's": 1.3}}}, {"hop": "the proton moves to another O", "saddles_on_the_way": 1, "H_moves_Å": [1.73], "film's_change": {"furthest_move": "O by 0.78 Å", "move_over_0.5_Å": "1 O", "bonds_broken": "1 Ta–O"}, "saddle": {"its_unstable_mode_moves_most": "H", "hydrogen": [{"nearest_O_Å": 1.175, "next_O_Å": 1.31, "between_those_O_Å": 2.47, "nearest_O's_metals": "Ta at 1.99 Å (6 O), In at 2.17 Å (6 O)", "Bader_charge_e": 0.62}], "atoms_within_3.5_Å_of_the_moving_H_xyz": "H 0.00 0.00 0.00; O -0.20 -0.79 -0.85; O 0.15 1.04 0.78; O 1.85 0.82 -1.21; O 0.41 -1.48 2.08; In -2.32 -0.42 -1.14; O -1.78 1.78 -0.82; Ta 1.40 -1.00 -2.01; In 0.25 2.41 -1.12; O -2.38 -0.44 1.18; In -1.73 1.63 1.44; In 1.10 0.50 2.61; O 2.25 -1.97 -0.36; O 2.73 0.06 1.40; Ta -1.54 -1.37 2.64; O -1.05 0.54 3.29", "imaginary_wavenumber_cm⁻¹": 871}, "end": {"hydrogen_is": "a hydroxyl", "hydrogen": [{"nearest_O_Å": 0.972, "next_O_Å": 2.19, "between_those_O_Å": 3.14, "nearest_O's_metals": "In at 2.09 Å (6 O), In at 2.17 Å (6 O)", "Bader_charge_e": 0.6}]}, "end_over_the_start_eV": {"r²SCAN": 0.6, "HSE06": 0.62, "DD-PBE0": 0.61, "HISS": 0.62}, "barrier_eV": {"r²SCAN": 1.09, "HSE06": 1.12, "DD-PBE0": 1.12, "HISS": 1.2, "HSE06, relaxed": 1.14}, "barrier's_range_across_methods": {"eV": 0.11, "percent_of_their_mean": 10}, "zero-point_change_eV": -0.13, "rates": {"100 °C": {"prefactor_THz": 1500.0, "log10_of_the_rate_per_second": {"r²SCAN": 0.5, "HSE06": 0.0, "DD-PBE0": 0.0, "HISS": -1.0, "HSE06, relaxed": -0.2}, "range_in_decades": 1.5, "H's_rate_over_D's": 4.5}, "250 °C": {"prefactor_THz": 420.0, "log10_of_the_rate_per_second": {"r²SCAN": 4.2, "HSE06": 3.8, "DD-PBE0": 3.8, "HISS": 3.1, "HSE06, relaxed": 3.7}, "range_in_decades": 1.1, "H's_rate_over_D's": 2.9}, "400 °C": {"prefactor_THz": 220.0, "log10_of_the_rate_per_second": {"r²SCAN": 6.2, "HSE06": 6.0, "DD-PBE0": 5.9, "HISS": 5.4, "HSE06, relaxed": 5.8}, "range_in_decades": 0.8, "H's_rate_over_D's": 2.3}}, "notes": ["At the end, relaxing in HSE06 led to another structure, with a move of 0.9 Å, so that has no value."]}]}, {"charge": "−1", "start": {"hydrogen_is": "H on metal", "hydrogen": [{"nearest_O_Å": 2.149, "its_metals": "Ta at 1.77 Å (7 O), In at 2.05 Å (5 O), In at 2.14 Å (6 O)", "Bader_charge_e": -0.49}]}, "search": "22 relaxations at neighbouring places, 11 NEBs and 17 saddles", "ionising": "It can give electrons to the conduction band, as it becomes a hydroxyl. In r²SCAN the lowest such way found has its top 1.19 eV over the start. That is only an upper bound, and has no rate, since the band lies well over its true edge at this k-point. That way is lower than any hop that was found at this charge, so in r²SCAN it would probably ionise first.", "hops": [{"hop": "H moves among the metals", "saddles_on_the_way": 1, "H_moves_Å": [2.9], "film's_change": {"furthest_move": "O by 1.46 Å", "move_over_0.5_Å": "5 O", "bonds_broken": "4 In–O and 2 Ta–O", "bonds_made": "4 In–O and 1 Ta–O"}, "saddle": {"its_unstable_mode_moves_most": "H", "hydrogen": [{"nearest_O_Å": 2.09, "its_metals": "In at 1.89 Å (5 O), Ta at 1.96 Å (5 O), In at 2.40 Å (6 O)", "Bader_charge_e": -0.52}], "atoms_within_3.5_Å_of_the_moving_H_xyz": "H 0.00 0.00 0.00; In 0.68 1.01 1.44; Ta 0.06 -0.63 -1.86; O 0.55 1.13 -1.67; O -0.56 -2.09 -0.41; In -1.58 -1.34 1.20; O 0.60 -1.05 2.07; O -1.52 0.68 1.94; O -2.67 -0.14 -0.12; O 1.63 -1.65 -1.43; In 1.56 -2.24 0.61; O -0.46 2.67 0.73; Ta -2.17 1.76 0.30; O -1.91 1.62 -1.75; O 2.49 1.79 0.70; O -1.54 -1.15 -2.89", "imaginary_wavenumber_cm⁻¹": 200}, "end": {"hydrogen_is": "H on metal", "hydrogen": [{"nearest_O_Å": 2.15, "its_metals": "In at 1.81 Å (5 O), Ta at 1.85 Å (5 O)", "Bader_charge_e": -0.45}]}, "end_over_the_start_eV": {"r²SCAN": 0.33, "HSE06": 0.13, "DD-PBE0": 0.14, "HISS": -0.12, "HSE06, relaxed": 0.11}, "barrier_eV": {"r²SCAN": 1.42, "HSE06": 1.35, "DD-PBE0": 1.36, "HISS": 1.34, "HSE06, relaxed": 1.34}, "barrier's_range_across_methods": {"eV": 0.08, "percent_of_their_mean": 6}, "repeats": [{"method": "Exact exchange with RPA correlation in our DFT code, on r²SCAN's orbitals, with a screening cutoff of 200 eV and at the same k-point and structures. The program warns of so coarse a mesh, but in one InGaZnO₄ cell a 2×2×2 one moved a level and two barriers by under 0.01 eV (about 1% of a barrier).", "barrier_eV": 1.45}], "zero-point_change_eV": -0.06, "rates": {"100 °C": {"prefactor_THz": 380.0, "log10_of_the_rate_per_second": {"r²SCAN": -4.6, "HSE06": -3.6, "DD-PBE0": -3.7, "HISS": -3.5, "HSE06, relaxed": -3.5}, "range_in_decades": 1.1, "H's_rate_over_D's": 1.8}, "250 °C": {"prefactor_THz": 280.0, "log10_of_the_rate_per_second": {"r²SCAN": 0.8, "HSE06": 1.5, "DD-PBE0": 1.4, "HISS": 1.6, "HSE06, relaxed": 1.6}, "range_in_decades": 0.8, "H's_rate_over_D's": 1.5}, "400 °C": {"prefactor_THz": 240.0, "log10_of_the_rate_per_second": {"r²SCAN": 3.7, "HSE06": 4.3, "DD-PBE0": 4.2, "HISS": 4.4, "HSE06, relaxed": 4.4}, "range_in_decades": 0.6, "H's_rate_over_D's": 1.4}}}]}], "note_on_the_runs": "A run of rough relaxations has up to four, with the time of all and the steps of the longest.", "run_times": ["rough r²SCAN relaxations of a search, in our DFT code, 11 runs (161 atoms): 117 to 961 s each on 4 vCPUs (AMD EPYC, AMD EPYC 9755, Intel Xeon).", "rough r²SCAN bands, with their saddles and descents, in our DFT code, 54 runs (161 atoms): 231 to 10,965 s each on 4 vCPUs (AMD EPYC, AMD EPYC 9755, Intel Xeon).", "r²SCAN saddle search and single point, in our DFT code, 5 runs (161 atoms): 287 to 764 s each on 8 vCPUs (AMD EPYC).", "single points in HSE06, DD-PBE0, HISS, with the search for lower states, in our DFT code, 8 runs (161 atoms): 48 to 101 s each on one H100.", "HSE06 saddle search and single point, in our DFT code, 4 runs (161 atoms): 32 to 34 s each on one H100.", "r²SCAN relaxation and single point, in our DFT code, 4 runs (161 atoms): 244 to 336 s each on 8 vCPUs (AMD EPYC, Intel Xeon).", "HSE06 relaxation and single point, in our DFT code, 4 runs (161 atoms): 28 to 51 s each on one H100.", "the whole cell's rough r²SCAN force constants, by finite differences, in our DFT code, 6 runs (161 atoms): 3,461 to 10,240 s each on 16 vCPUs (AMD EPYC, Intel Xeon).", "single point with r²SCAN, then the RPA, in our DFT code, 4 runs (161 atoms): 91 to 97 s each on one H100.", "the whole cell's rough r²SCAN force constants, by finite differences, in our DFT code, 2 runs (161 atoms): 183 to 207 s each on one H100.", "single points in r²SCAN, HSE06, DD-PBE0, HISS, with the search for lower states, in our DFT code, 4 runs (161 atoms): 52 to 58 s each on one H100."]}